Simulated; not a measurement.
{"formula": "NaTiO(PO4)", "space_group": "P2_1/c", "property": "Raman spectrum", "method": {"name": "harmonic modes at Γ, from force constants, Born charges and Raman tensors by perturbation theory in r²SCAN, with Placzek's formula for a powder's areas at 532 nm and 300 K, off resonance", "program": "The DFT code, with our own scripts for the modes, their symmetries and their areas", "known_error": "In our tests on 40 insulators, half of 110 measured Raman lines were met within 1.4%, and nine in ten within 7%; the line of largest area was the one that is measured strongest in 8 of 10 crystals (whose spectra we took from memory), and no efficiency was set against a measured one."}, "notes": ["Strongest means of largest area. Widths aren't calculated, and a narrow line may stand taller.", "Only a few kinds of bond are examined in naming a mode's motion, so it may also stretch others.", "The remaining notes are on the crystal's structure and ground state.", "In a wide-gap oxide of Ti, V, Nb, Ta, Mo or W, the gap in r²SCAN is typically 0 to 15% below the measured edge of absorption, by our tests."], "caution": "The crystal's structure or ground state is in some doubt; see the notes after the results.", "values": {"lines_allowed_by_symmetry": 48, "strongest_line_cm-1": 569, "strongest_line_percent_of_area": 22, "strongest_line_efficiency_1e-9_per_cm_per_sr": 1500, "total_efficiency_1e-9_per_cm_per_sr": 6900, "lines": [{"frequency_cm-1": 71, "symmetry": "Ag", "area_percent_of_strongest": 19, "kinetic_energy_and_motion": "Na 71%, Ti 18%"}, {"frequency_cm-1": 89, "symmetry": "Bg", "area_percent_of_strongest": "<1", "kinetic_energy_and_motion": "Na 78%, O 19%"}, {"frequency_cm-1": 102, "symmetry": "Ag", "area_percent_of_strongest": 9, "kinetic_energy_and_motion": "Na 52%, Ti 24%, O 23%"}, {"frequency_cm-1": 121, "symmetry": "Bg", "area_percent_of_strongest": "<1", "kinetic_energy_and_motion": "O 64%, Na 19%, P 16%"}, {"frequency_cm-1": 129, "symmetry": "Ag", "area_percent_of_strongest": 14, "kinetic_energy_and_motion": "O 56%, Ti 36%"}, {"frequency_cm-1": 153, "symmetry": "Ag", "area_percent_of_strongest": 12, "kinetic_energy_and_motion": "O 58%, Ti 18%, P 18%"}, {"frequency_cm-1": 158, "symmetry": "Bg", "area_percent_of_strongest": "<1", "kinetic_energy_and_motion": "O 41%, Na 25%, Ti 22%"}, {"frequency_cm-1": 164, "symmetry": "Ag", "area_percent_of_strongest": 28, "kinetic_energy_and_motion": "O 50%, Ti 19%, Na 18%"}, {"frequency_cm-1": 167, "symmetry": "Bg", "area_percent_of_strongest": "<1", "kinetic_energy_and_motion": "O 77%, Na 15%; turns PO₄ groups"}, {"frequency_cm-1": 180, "symmetry": "Bg", "area_percent_of_strongest": "<1", "kinetic_energy_and_motion": "Na 83%"}, {"frequency_cm-1": 185, "symmetry": "Ag", "area_percent_of_strongest": 2, "kinetic_energy_and_motion": "O 44%, Ti 29%, P 22%"}, {"frequency_cm-1": 202, "symmetry": "Ag", "area_percent_of_strongest": 7, "kinetic_energy_and_motion": "Na 48%, O 48%"}, {"frequency_cm-1": 209, "symmetry": "Bg", "area_percent_of_strongest": "<1", "kinetic_energy_and_motion": "Ti 69%"}, {"frequency_cm-1": 238, "symmetry": "Ag", "area_percent_of_strongest": 10, "kinetic_energy_and_motion": "Ti 54%, O 43%"}, {"frequency_cm-1": 242, "symmetry": "Bg", "area_percent_of_strongest": "<1", "kinetic_energy_and_motion": "O 75%; turns PO₄ groups"}, {"frequency_cm-1": 266, "symmetry": "Ag", "area_percent_of_strongest": 9, "kinetic_energy_and_motion": "O 51%, Ti 30%"}, {"frequency_cm-1": 268, "symmetry": "Ag", "area_percent_of_strongest": 27, "kinetic_energy_and_motion": "Na 46%, O 43%"}, {"frequency_cm-1": 272, "symmetry": "Bg", "area_percent_of_strongest": "<1", "kinetic_energy_and_motion": "O 64%, Ti 20%"}, {"frequency_cm-1": 287, "symmetry": "Bg", "area_percent_of_strongest": "<1", "kinetic_energy_and_motion": "O 81%, P 16%"}, {"frequency_cm-1": 290, "symmetry": "Ag", "area_percent_of_strongest": 33, "kinetic_energy_and_motion": "O 54%, Na 20%, Ti 17%"}, {"frequency_cm-1": 305, "symmetry": "Ag", "area_percent_of_strongest": 3, "kinetic_energy_and_motion": "O 81%"}, {"frequency_cm-1": 305, "symmetry": "Bg", "area_percent_of_strongest": 1, "kinetic_energy_and_motion": "O 75%, P 19%; shifts PO₄ groups"}, {"frequency_cm-1": 325, "symmetry": "Ag", "area_percent_of_strongest": 31, "kinetic_energy_and_motion": "O 69%, Ti 20%"}, {"frequency_cm-1": 329, "symmetry": "Bg", "area_percent_of_strongest": "<1", "kinetic_energy_and_motion": "O 45%, Na 30%, Ti 21%"}, {"frequency_cm-1": 337, "symmetry": "Bg", "area_percent_of_strongest": 1, "kinetic_energy_and_motion": "O 76%"}, {"frequency_cm-1": 374, "symmetry": "Bg", "area_percent_of_strongest": "<1", "kinetic_energy_and_motion": "O 65%, Ti 28%"}, {"frequency_cm-1": 389, "symmetry": "Ag", "area_percent_of_strongest": 17, "kinetic_energy_and_motion": "O 93%"}, {"frequency_cm-1": 417, "symmetry": "Ag", "area_percent_of_strongest": 10, "kinetic_energy_and_motion": "O 97%; bends PO₄ groups"}, {"frequency_cm-1": 424, "symmetry": "Bg", "area_percent_of_strongest": "<1", "kinetic_energy_and_motion": "O 73%, Ti 26%; bends PO₄ groups"}, {"frequency_cm-1": 462, "symmetry": "Bg", "area_percent_of_strongest": "<1", "kinetic_energy_and_motion": "O 86%; bends PO₄ groups"}, {"frequency_cm-1": 471, "symmetry": "Ag", "area_percent_of_strongest": 33, "kinetic_energy_and_motion": "O 98%; bends PO₄ groups"}, {"frequency_cm-1": 533, "symmetry": "Bg", "area_percent_of_strongest": 2, "kinetic_energy_and_motion": "O 57%, Ti 38%; stretches Ti–O"}, {"frequency_cm-1": 569, "symmetry": "Ag", "area_percent_of_strongest": 100, "kinetic_energy_and_motion": "O 85%; stretches Ti–O"}, {"frequency_cm-1": 584, "symmetry": "Bg", "area_percent_of_strongest": "<1", "kinetic_energy_and_motion": "O 76%, P 23%; bends PO₄ groups"}, {"frequency_cm-1": 595, "symmetry": "Ag", "area_percent_of_strongest": "<1", "kinetic_energy_and_motion": "O 69%, P 23%; bends PO₄ groups"}, {"frequency_cm-1": 596, "symmetry": "Bg", "area_percent_of_strongest": "<1", "kinetic_energy_and_motion": "O 73%, P 22%; bends PO₄ groups"}, {"frequency_cm-1": 596, "symmetry": "Ag", "area_percent_of_strongest": 14, "kinetic_energy_and_motion": "O 76%, P 22%; bends PO₄ groups"}, {"frequency_cm-1": 609, "symmetry": "Bg", "area_percent_of_strongest": "<1", "kinetic_energy_and_motion": "O 69%, P 22%; bends PO₄ groups"}, {"frequency_cm-1": 615, "symmetry": "Ag", "area_percent_of_strongest": 56, "kinetic_energy_and_motion": "O 81%; bends PO₄ groups"}, {"frequency_cm-1": 861, "symmetry": "Bg", "area_percent_of_strongest": 2, "kinetic_energy_and_motion": "O 76%, Ti 17%; stretches Ti–O"}, {"frequency_cm-1": 969, "symmetry": "Bg", "area_percent_of_strongest": 2, "kinetic_energy_and_motion": "O 78%, P 21%; stretches P–O"}, {"frequency_cm-1": 972, "symmetry": "Ag", "area_percent_of_strongest": 2, "kinetic_energy_and_motion": "O 63%, P 36%; stretches P–O antisymmetrically"}, {"frequency_cm-1": 980, "symmetry": "Ag", "area_percent_of_strongest": 2, "kinetic_energy_and_motion": "O 69%, P 30%; stretches P–O antisymmetrically"}, {"frequency_cm-1": 980, "symmetry": "Bg", "area_percent_of_strongest": 4, "kinetic_energy_and_motion": "O 67%, P 32%; stretches P–O antisymmetrically"}, {"frequency_cm-1": 998, "symmetry": "Ag", "area_percent_of_strongest": "<1", "kinetic_energy_and_motion": "O 57%, P 42%; stretches P–O antisymmetrically"}, {"frequency_cm-1": 1012, "symmetry": "Ag", "area_percent_of_strongest": 2, "kinetic_energy_and_motion": "O 81%, P 19%; stretches P–O"}, {"frequency_cm-1": 1020, "symmetry": "Bg", "area_percent_of_strongest": "<1", "kinetic_energy_and_motion": "O 69%, P 30%; stretches P–O antisymmetrically"}, {"frequency_cm-1": 1094, "symmetry": "Bg", "area_percent_of_strongest": "<1", "kinetic_energy_and_motion": "O 66%, P 33%; stretches P–O antisymmetrically"}], "optical_modes_by_where_symmetry_allows_them": {"Raman": "24Ag + 24Bg", "infrared": "23Au + 22Bu"}, "mean_electronic_permittivity": 3.73}, "structure": {"cell": {"a": 6.609, "b": 8.505, "c": 7.084, "beta": 115.03}, "sites": [["Na", "4e", 0.249, 0.0799, 0.231], ["Ti", "4e", 0.2518, 0.7433, 0.9851], ["P", "4e", 0.2496, 0.0701, 0.7493], ["O", "4e", 0.0647, 0.1776, 0.5969], ["O", "4e", 0.1582, 0.534, 0.3746], ["O", "4e", 0.2513, 0.681, 0.7509], ["O", "4e", 0.3456, 0.532, 0.1265], ["O", "4e", 0.4297, 0.1811, 0.8998]], "relaxed_in": "r²SCAN", "starting_structure": "a calculated one from the Materials Project"}, "ground_state": {"method": "r²SCAN", "program": "dft", "energy_above_hull_meV_per_atom": 0, "magnetic_order": "none"}, "notes_on_the_results": {"notes": ["In the vibration at 569 cm⁻¹, with the largest move of an atom taken as 0.1 Å, the first-order changes of length include −0.08 to +0.11 Å for Ti–O (1.74 to 2.04 Å long, and changing most at 1.74) and −0.07 to +0.06 Å for Na–O (2.22 to 2.53 Å long, and changing most at 2.22).", "For the three strongest lines, the sites with at least 15% of the kinetic energy are: O3 (49%) in the Ag line at 569 cm⁻¹; O3 (31%) and O4 (19%) in the Ag line at 615 cm⁻¹; Na (20%), Ti (17%), O2 (17%) and O1 (16%) in the Ag line at 290 cm⁻¹. An element's sites are numbered in the structure's order.", "A separate calculation of its harmonic spectrum, by frozen waves, found no imaginary mode at its own wavevectors.", "The remaining notes are on the crystal's structure and ground state.", "Learned potentials relaxed some other structures of this formula and put them higher, and DFT didn't calculate them, so one may still be lower."]}, "run_times": {"this_property": ["r²SCAN DFPT Γ-point phonons, permittivity and Born charges with their ground state (32 atoms, 24 k-points, further k-points of its own for the field's response): 2.5 min on 16 vCPUs (Intel Xeon).", "r²SCAN DFPT Raman tensors and χ⁽²⁾ with their ground state (32 atoms, 18 k-points, 80-point k-mesh for the density and further k-points of its own for the field's response): 95 s on 16 vCPUs (AMD EPYC).", "Together these used 65 vCPU-minutes."]}}